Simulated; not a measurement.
{"formula": "CaAgP", "space_group": "P-62m", "property": "point defect", "of": {"defect": "interstitial Ag"}, "method": {"name": "HSE06 supercell at one k-point, with the atoms held where r²SCAN left them after a search in PBEsol, and corrected for its size", "program": "VASP 6.6.1, with our DFT code for the band gap and the permittivities, and pydefect 0.10.1 for the correction", "known_error": "This sort of defect wasn't checked systematically, but donors' levels deeper than 0.1 eV were 0.3 eV from measured ones on average, and anion vacancies' 0.5 eV; those tests had no host whose gap r²SCAN closes."}, "notes": ["Charges from +3 to −1 were calculated, in a supercell of 54 atoms whose images lie 10.9 Å apart. There, at one mean-value k-point, away from Γ, VASP relaxed ten defect structures with PBEsol, and then, with r²SCAN, the best at each charge that the defect held. A relaxation stops, often at its first step in the second functional, once it is predicted to gain under 4 meV more in the first or 8 meV in the second, and that gain is counted. One that runs out of steps may have up to 50 meV left. The size correction (after Kumagai and Oba) uses a static permittivity of 18 to 25 by axis, from our DFT code's perturbation theory with r²SCAN. That functional gives this crystal next to no gap, so the permittivity is a rough one, from a coarse k-mesh that avoids the points of high symmetry.", "Where Ag has a partly filled d or f shell, its levels are less sure, since its structures and spins come from semilocal functionals, and a hybrid too can misplace such a shell.", "A shallow level's depth isn't the hybrid's own, since the model takes its mass and permittivity from the study in r²SCAN."], "caution": "Some of these results are doubtful; see the notes after them.", "values": {"host_band_gap_eV": 0.15, "stable_charges": [1, 0], "transition_levels": [{"charges": "+1/0", "above_valence_band_eV": 0.15, "below_conduction_band_eV": 0.0, "kind": "shallow donor"}]}, "structure": {"cell": {"a": 7.031, "c": 4.184}, "sites": [["Ca", "3f", 0.4119, 0, 0], ["Ag", "3g", 0.7482, 0, 0.5], ["P", "1a", 0, 0, 0], ["P", "2d", "1/3", "2/3", 0.5]], "relaxed_in": "r²SCAN", "starting_structure": "a measured one from the Crystallography Open Database"}, "ground_state": {"method": "r²SCAN", "program": "our DFT code", "energy_above_hull_meV_per_atom": 0, "magnetic_order": "none"}, "notes_on_the_results": {"notes": ["VASP then ran HSE06 on two of the defect's structures and on the perfect cell, with the atoms held. Those are the states that were stable in r²SCAN or might become so, with any other spin that lay lowest in PBEsol but that neither of the two could hold, and the hybrid hasn't tested any other charge. The valence-band top is the perfect cell's highest level, moved by r²SCAN's step from its k-point to the true top, and the gap of 0.2 eV is HSE06's by our DFT code.", "As the Fermi level rises through the gap, the defect's charge goes from +1 to 0. (+1/0) is shallow: no deeper state of its electron was found, and a hydrogen-like model with a calculated band mass of 0.18 free-electron masses binds it by under 0.01 eV. No negative state was found to be stable in the gap.", "Counting from the valence-band top, the study from r²SCAN's energies, in the same gap, has (+1/0) shallow, under 0.01 eV from the conduction-band bottom by a hydrogen-like model.", "At a charge of +1, it has 2 P at 2.33 to 2.40 Å and 3 Ag at 2.50 Å, and 3 Ag atoms have moved 0.7 Å away from it.", "Only its likeliest places were calculated, so a lower one may have been missed. With so narrow a gap in r²SCAN the bands are far from parabolic, so the band mass is rough, and so is a shallow level's depth. Only the nearest neighbours are listed, so longer bonds may be left out.", "In r²SCAN the crystal's bands meet or nearly do, so its step to the valence-band top is rough.", "The remaining notes are on the crystal's structure and ground state.", "The ground state's bands, in r²SCAN, touch or overlap only slightly, and that functional can close a real gap."]}, "run_times": {"this_property": ["Our DFT code, r²SCAN single point (9 atoms, 96 k-points): 9 s on 4 vCPUs (AMD EPYC).", "Our DFT code, HSE06 single point with band energies, 3 runs (9 atoms, 112 k-points): from 54 s (bands at 1 k-point) to 71 s (bands at 3 k-points) on 16 vCPUs (AMD EPYC), summing to 3.1 min.", "Our DFT code, r²SCAN single point with band energies (9 atoms, 112 k-points, bands at 4 k-points): 10 s on 4 vCPUs (AMD EPYC).", "Our DFT code, r²SCAN DFPT permittivity and Born charges with their ground state (9 atoms, 54 k-points): 4.7 min on 4 vCPUs (AMD EPYC).", "Our DFT code, r²SCAN DFPT Γ-point phonons with their ground state (9 atoms, 54 k-points): 16 min on 4 vCPUs (AMD EPYC).", "pydefect, finite-size charge corrections, 11 runs: 2 to 3 s each on 4 vCPUs (AMD EPYC), summing to 28 s.", "Its runs, timed or not, include those on the perfect crystal, and the semilocal search for the defect's structures."]}}